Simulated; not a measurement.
{"formula": "Sc3SeBr7", "space_group": "P3m1", "property": "orbital make-up of the electronic states", "method": {"name": "r²SCAN+rVV10, with Löwdin's projections of the states", "program": "our DFT code", "known_error": "In our tests on 61 crystals, our DFT code and VASP agreed within 0.05 eV on a centre and 1 point on a share nine times in ten, but another choice of orbitals often changes a share by 10 to 60% of itself, and typically moves a centre by 0.1 eV, or by 0.3 for an early metal's d and 0.7 for a metal's p."}, "notes": ["Our DFT code projects the states on free atoms' orbitals, made orthogonal by Löwdin's method, and our own script averages over energy, so counts and shares are approximate.", "A shell's centre is the mean energy of the middle 80% of its filled states, over all its element's atoms, and its marks are the means around their 10% and 90% points. Its count includes its share of the bonds, so a formally empty shell has one too.", "Energies are from the valence-band top, and states are counted down to −17 eV. A shell may have gaps between its marks, so its centre is a mean and needn't be a level. Weight in a distant band can pull a mark far out, and the centre too.", "The shares of the highest filled and the lowest empty state are means over any states that are degenerate with them. Those within 0.3 eV can differ, since a flatter band nearby can outweigh that state.", "The rest of the states lies in shells that aren't named, such as most elements' outer s, or in no orbital, as between the atoms. Most metals' empty p shells aren't projected on, so their neighbours' counts and shares take in part of that weight.", "The d shell of Sc is wide enough to take in part of the neighbours' states, so its weight in the filled states can be too high.", "These states are calculated without spin–orbit coupling, which would split Br 4p and Se 4p.", "The remaining notes are on the crystal's structure and ground state.", "The gap of a halide in r²SCAN+rVV10 is typically 25 to 35% too narrow, by our tests."], "structure": {"cell": {"a": 7.652, "c": 6.219}, "sites": [["Sc", "3d", 0.1606, 0.8394, 0], ["Se", "1a", 0, 0, 0.2397], ["Br", "1b", "1/3", "2/3", 0.7443], ["Br", "3d", 0.4964, 0.5036, 0.2319], ["Br", "3d", 0.8361, 0.1639, 0.7498]], "relaxed_in": "r²SCAN+rVV10", "starting_structure": "a calculated one, made by putting other elements into a structure from the Materials Project or the Crystallography Open Database and relaxing it with the learned potential PET-OMat"}, "values": {"filled_shells": {"Sc 3d": {"electrons_per_atom": 1.6, "centre_eV": null, "lower_mark_eV": null, "upper_mark_eV": -0.6}, "Se 4p": {"electrons_per_atom": 4.6, "centre_eV": -0.93, "lower_mark_eV": -2.7, "upper_mark_eV": -0.2}, "Br 4p": {"electrons_per_atom": 5.4, "centre_eV": -1.93, "lower_mark_eV": -3.3, "upper_mark_eV": -0.5}}, "shares_within_0.3_eV_of_the_valence_band_top_percent": {"Br 4p": 59, "Se 4p": 31, "Sc 3d": 8, "the rest": 2}, "shares_within_0.3_eV_of_the_conduction_band_bottom_percent": {"Sc 3d": 89, "Br 4p": 5, "Se 4p": 2, "the rest": 4}, "shares_of_the_highest_filled_state_percent": {"Br 4p": 61, "Se 4p": 31, "Sc 3d": 6, "the rest": 2}, "shares_of_the_lowest_empty_state_percent": {"Sc 3d": 91, "Br 4p": 4, "Se 4p": 1, "the rest": 4}}, "ground_state": {"method": "r²SCAN+rVV10", "program": "our DFT code", "energy_above_hull_meV_per_atom": 19, "magnetic_order": "none"}, "notes_on_the_results": {"notes": ["Part of Sc 3d lies far down, among the s bands, which pull its lower mark down to −8.6 eV, and can pull its centre too, which comes out at −2.14 eV, so neither is given as a value."]}, "run_times": {"this_property": ["Our DFT code, r²SCAN+rVV10 single point with density of states (11 atoms, 4×4×4 k-mesh, 9×9×9 k-mesh for the density of states): 33 s on 16 vCPUs (Intel Xeon)."]}}